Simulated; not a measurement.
{"formula": "Ce3TiO7", "space_group": "Cmcm", "property": "magnetic ground state among collinear orders", "method": {"name": "r²SCAN+U (U = 1 eV on Ce and 1.4 eV on Ti)", "program": "dft", "known_error": "On oxides and halides of Ce and uranium we have tested it on only two measured magnets, which are too few to give its error."}, "notes": ["The moments are spins alone, and a site's is that within a sphere whose radius is about 0.4 of its atom's shortest bond.", "A label such as Ce1 counts that element's sites, in the structure's order.", "The polarisation is averaged over about 0.1 eV.", "The electrons with a U may settle in several states, and this is the lowest that a search found in this cell. The moment on Ce is the spin alone, without the orbital moment, which opposes the spin and is usually larger."], "caution": "Some of these results are doubtful; see the notes after them.", "structure": {"cell": {"a": 7.572, "b": 10.681, "c": 7.589}, "sites": [["Ce", "4a", 0, 0, 0], ["Ce", "8g", 0.2332, 0.2675, 0.25], ["Ti", "4b", 0, 0.5, 0], ["O", "4c", 0, 0.1368, 0.25], ["O", "4c", 0, 0.4404, 0.25], ["O", "4c", 0, 0.8695, 0.25], ["O", "16h", 0.1956, 0.3765, 0.5288]], "relaxed_in": "r²SCAN+U (U = 1 eV on Ce and 1.4 eV on Ti)", "starting_structure": "a calculated one from the Alexandria database"}, "values": {"magnetic_order": "ferromagnetic", "kind_of_order_is_decided_in_this_method": false, "net_moment_μB_per_formula_unit": 2.0, "magnetisation_T": 0.15, "site_moments_μB": {"Ce1": 0.84, "Ce2": 0.53}, "spin_polarisation_at_fermi_level_percent": 100, "whole_band_gap_of_the_insulating_spin_eV": 3.52, "list_of_orders": [{"order": "parallel spins", "energy_meV_per_magnetic_atom": 0}, {"order": "spins opposed in none of the Ce2–Ce2 pairs at 3.53 Å, half of the Ce1–Ce2 pairs at 3.72 Å and none of the Ce2–Ce2 pairs at 3.82 Å", "energy_meV_per_magnetic_atom": 1.3}, {"order": "spins opposed in none of the Ce2–Ce2 pairs at 3.53 Å, none of the Ce1–Ce2 pairs at 3.72 Å and all of the Ce2–Ce2 pairs at 3.82 Å", "energy_meV_per_magnetic_atom": 2.3}, {"order": "spins opposed in all of the Ce2–Ce2 pairs at 3.53 Å, half of the Ce1–Ce2 pairs at 3.72 Å and none of the Ce2–Ce2 pairs at 3.82 Å", "energy_meV_per_magnetic_atom": 3.2}]}, "ground_state": {"method": "r²SCAN+U", "program": "dft", "energy_above_hull_meV_per_atom": 31}, "notes_on_the_results": {"notes": ["By their coarse meshes of k-points, the list's energies can be several meV off.", "The crystal's relaxation began in space group C222_1 with 22 atoms in the primitive cell, and ended within 0.03 Å of the higher symmetry of space group Cmcm.", "The magnetic order is undecided, since the lowest states are too close to rank with confidence. One of them has opposed spins and no net moment, and the values are for another.", "This is the lowest state found from 14 collinear starts. The list's distances and energies, per Ce, are from rougher runs with fewer k-points, on the structure relaxed from parallel spins. With the two compared states relaxed and with the full k-points, the best other state of short period (spins opposed in none of the Ce2–Ce2 pairs at 3.53 Å, all of Ce1–Ce2 at 3.72 Å and none of Ce2–Ce2 at 3.82 Å) lies 2.6 meV per Ce higher. An order that turns over less often, as with two layers up and two down, or unevenly, as with one spin in four, lies closer to parallel spins, at +1.2 meV per Ce with the full k-points, but isn't counted as the best other state. At least one more order whose period is longer than the shortest in its direction lies closer too, and isn't counted either. The list leaves out further states, from +2.6 up.", "The ground state's Fermi level lies less than 0.1 eV below a gap of about 1.0 eV, with 2 holes between them for every 22 atoms. It is a half-metal, with its gap in the minority spin.", "The crystal comes out as a metal with its U, which suits insulators: a U favours moments, and an order of charges or orbitals that would open a gap can be missed."]}}